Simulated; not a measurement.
{"formula": "LiBiMnBr6", "space_group": "P-31c", "property": "effective masses", "method": {"name": "r²SCAN+U+rVV10 without spin–orbit coupling or phonons, as the bare bands' conductivity masses, averaged over each edge's carriers at 300 K", "program": "The DFT code and BoltzTraP2 26.3.1"}, "notes": ["A carrier's mass is the harmonic mean over directions.", "The distance to the next band is the least at one k-point, among the states within 0.1 eV of the edge.", "Spin–orbit coupling on its heavy atoms can change the masses markedly.", "The moments are held in their order, which a real crystal may have lost at 300 K. Another order, even of nearly the same energy, can halve or double a heavy mass.", "These masses can depend strongly on the U, and with the same U two codes differed by a quarter in one of our tests. Real carriers in such a crystal may hop as small polarons, which are left out.", "Coordinates of k are in the reciprocal axes of the conventional cell.", "The remaining notes are on the crystal's structure and ground state.", "In our tests on five chlorides and bromides, the gap in r²SCAN with a U was up to 1.5 eV too narrow.", "With spin–orbit coupling a gap in r²SCAN+U+rVV10 is usually too narrow, so it needn't be nearer the real one than the gap without.", "r²SCAN+U+rVV10 can choose the wrong magnetic order, or give one to a crystal that really has none."], "caution": "Some of these results are doubtful; see the notes after them.", "structure": {"cell": {"a": 6.904, "c": 12.413}, "sites": [["Li", "2b", 0, 0, 0], ["Bi", "2c", "1/3", "2/3", 0.25], ["Mn", "2d", "2/3", "1/3", 0.25], ["Br", "12i", 0.0196, 0.3471, 0.623]], "relaxed_in": "r²SCAN+U+rVV10 (U = 1.7 eV on Mn)", "starting_structure": "a guess, made by putting other elements into a known structure and scaling its cell"}, "values": {"electron_mass_mₑ": 1.1, "electron_masses_by_direction_mₑ": {"in the ab plane": 0.74, "along c": 15}, "electron_density_of_states_mass_mₑ": 1.5, "effective_density_of_conduction_states_at_300_K_per_cm3": 4.6e+19, "conduction_bottom_at": "A", "distance_to_the_next_conduction_band_of_its_spin_eV": 0.02, "hole_mass_mₑ": 3.9, "hole_masses_by_direction_mₑ": {"in the ab plane": 4.4, "along c": 3.1}, "hole_density_of_states_mass_mₑ": 12, "effective_density_of_valence_states_at_300_K_per_cm3": 9.8e+20, "valence_top_at": "near k = (0.34, 0, 0)", "distance_to_the_next_valence_band_of_its_spin_eV": 0.0}, "ground_state": {"method": "r²SCAN+U+rVV10", "program": "dft", "energy_above_hull_meV_per_atom": 21, "magnetic_order": "antiferromagnetic"}, "notes_on_the_results": {"on_the_method": {"known_error": "We have no test on magnets or on bands as narrow as its holes', whose masses depend strongly on the functional and the U, and whose real carriers often hop as small polarons."}}, "run_times": {"this_property": ["r²SCAN+U+rVV10 single point with band energies, 6 runs (18 atoms, 75 k-points, spin-polarised): from 12 s (bands at 24 k-points) to 3.2 min (bands at 320 k-points) on 16 vCPUs, summing to 9.3 min.", "BoltzTraP2, band interpolation and Boltzmann transport (18 atoms, 26 bands, 137 irreducible k-points): 7 s on 4 vCPUs (Intel Xeon).", "Together these used 2.5 vCPU-hours."]}}